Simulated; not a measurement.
{"formula": "C13H17NOS", "space_group": "P-1", "property": "spin–orbit splittings at the band edges", "method": {"name": "r²SCAN with spin–orbit coupling", "program": "dft", "known_error": "In our tests on 11 semiconductors with no atom heavier than tellurium, r²SCAN's split-off energies were typically 5% under the measured ones (in Carrier and Wei, arXiv:cond-mat/0403409), while its gaps are usually too narrow, and its spin splittings have had only one test against measurement (Sakano et al., arXiv:1205.3005)."}, "notes": ["The bands, and so the gap, were made self-consistent with spin–orbit coupling, with no atom moved.", "The crystal has an inversion, which with time reversal keeps every level twofold, so no band's spins are split.", "Coordinates of k are in the reciprocal axes of the conventional cell.", "The remaining notes are on the crystal's structure and ground state.", "In a crystal of molecules, the gap in r²SCAN+rVV10 was typically 35 to 45% narrower than by G₀W₀ in our tests."], "values": {"r²SCAN_gap_without_the_coupling_eV": 3.1, "r²SCAN_gap_with_the_coupling_eV": 3.1, "valence_top_at": "zone-boundary point k = (0, 0.5, −0.5)", "conduction_bottom_at": "near k = (0.54, −0.38, 0.21)", "valence_spin_splitting_meV": 0, "valence_spin_splitting_coefficient_α_eV_Å": 0, "conduction_spin_splitting_meV": 0, "conduction_spin_splitting_coefficient_α_eV_Å": 0}, "structure": {"cell": {"a": 6.035, "b": 7.478, "c": 13.488, "alpha": 98.7, "beta": 91.42, "gamma": 102.16}, "sites": [["C", "2i", 0.0278, 0.3437, 0.1221], ["C", "2i", 0.0326, 0.7663, 0.9714], ["C", "2i", 0.0606, 0.429, 0.7315], ["C", "2i", 0.0994, 0.5124, 0.3384], ["C", "2i", 0.1215, 0.5567, 0.8309], ["C", "2i", 0.1547, 0.2875, 0.4473], ["C", "2i", 0.1638, 0.0942, 0.3961], ["C", "2i", 0.1974, 0.9441, 0.6831], ["C", "2i", 0.2137, 0.7488, 0.6362], ["C", "2i", 0.2436, 0.7815, 0.0202], ["C", "2i", 0.31, 0.8997, 0.121], ["C", "2i", 0.3326, 0.5708, 0.8796], ["C", "2i", 0.3925, 0.6815, 0.9725], ["H", "2i", 0.0197, 0.7096, 0.2558], ["H", "2i", 0.0733, 0.2769, 0.5183], ["H", "2i", 0.0862, 0.1574, 0.9929], ["H", "2i", 0.1294, 0.9405, 0.7579], ["H", "2i", 0.1776, 0.9729, 0.1458], ["H", "2i", 0.1931, 0.3519, 0.1583], ["H", "2i", 0.2167, 0.4154, 0.6942], ["H", "2i", 0.2466, 0.1014, 0.3245], ["H", "2i", 0.2582, 0.028, 0.4442], ["H", "2i", 0.2912, 0.7517, 0.5636], ["H", "2i", 0.3166, 0.6918, 0.6851], ["H", "2i", 0.3232, 0.3771, 0.4612], ["H", "2i", 0.3394, 0.8157, 0.1779], ["H", "2i", 0.3651, 0.0365, 0.6906], ["H", "2i", 0.4428, 0.3107, 0.9911], ["H", "2i", 0.45, 0.4929, 0.8438], ["H", "2i", 0.4667, 0.0034, 0.1186], ["O", "2i", 0.0584, 0.0195, 0.6217], ["N", "2i", 0.0161, 0.3671, 0.383], ["S", "2i", 0.3708, 0.6314, 0.3565]], "relaxed_in": "r²SCAN+rVV10", "starting_structure": "a measured one from the Crystallography Open Database"}, "ground_state": {"method": "r²SCAN+rVV10", "program": "dft", "energy_above_hull_meV_per_atom": 155, "magnetic_order": "none"}, "notes_on_the_results": {"notes": ["Without the coupling, neither edge is a threefold level that lies clear of the other bands, so no split-off energy is given.", "The remaining notes are on the crystal's structure and ground state.", "Its volume ends 8% smaller than in the measured structure from which it began. The calculation leaves out thermal and zero-point expansion.", "The crystal's relaxation began in space group P1 with 66 atoms in the primitive cell, and ended within 0.03 Å of the higher symmetry of space group P-1."]}, "run_times": {"this_property": ["r²SCAN single point, 2 runs (66 atoms): 13 s (18 k-points) and 34 s (72 k-points) on 16 vCPUs.", "r²SCAN single point with band energies, 3 runs (66 atoms, 18 k-points): from 17 s (bands at 15 k-points) to 2.1 min (bands at 111 k-points) on 16 vCPUs, summing to 2.8 min.", "r²SCAN+SOC single point with band energies (66 atoms, 18 k-points, with a search for the band edges over many further k-points): 37 s on 16 vCPUs (Intel Xeon).", "Together these used 67 vCPU-minutes."]}}